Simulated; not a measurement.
{"formula": "FeAs2", "space_group": "Pnnm", "property": "doping limits", "method": {"name": "r²SCAN supercells of the charged native defects, at one k-point, corrected for their size, and set against HSE06's band edges", "program": "VASP 6.6.1, with our DFT code for the band edges and the permittivity, and pydefect 0.10.1 for the correction", "known_error": "Where two crystals' limits differed by 0.75 eV or more, the one with the lower value had reached the higher measured carrier density in 26 of 26 p-type pairs, mostly against three oxides, and 36 of 47 n-type ones, and in wide gaps the limits can be too hopeful by 0.7 eV or more."}, "notes": ["A limit is the Fermi level at which the first of these native defects costs nothing, and says nothing of whether a dopant dissolves or is shallow."], "values": {"host_band_gap_eV": 1.31, "p_type_limit_above_valence_band_eV": -0.04, "n_type_limit_below_conduction_band_eV": -0.63, "growth_for_these_limits": "the best for each doping"}, "structure": {"cell": {"a": 5.25, "b": 5.966, "c": 2.873}, "sites": [["Fe", "2a", 0, 0, 0], ["As", "4g", 0.1787, 0.363, 0]], "relaxed_in": "r²SCAN", "starting_structure": "a measured one from the Crystallography Open Database"}, "ground_state": {"method": "r²SCAN", "program": "our DFT code", "energy_above_hull_meV_per_atom": 0, "magnetic_order": "none"}, "notes_on_the_results": {"notes": ["The limits are from vacancies of Fe and As; the vacancy of a whole As₂ group; interstitial Fe and As; the antisites Fe on As and As on Fe. Net charges are in brackets, with any spin. The elements' usual charges are no guide here, so each is taken with its electrons paired at growing charges of both signs, up to one that is too great for it, and beyond 4 only as far as its ions' full charges lead. Unpaired electrons are tried where one of those states has a level for them. A listed state needn't be the defect's stable one anywhere in the gap, and at a high charge may include carriers that the host traps beside it. High spins are tried on an added Fe atom, but seldom on those around a defect. A defect that rebuilds its bonds in a way that wasn't calculated may cost less, which would make a limit too hopeful. No group was calculated as an interstitial. The supercell has 48 atoms, and its images lie 9.8 Å apart. There, at one mean-value k-point, away from Γ, VASP relaxed 133 defect structures with PBEsol, and then, with r²SCAN, each defect's best at each charge that it held. A relaxation stops, often at its first step in the second functional, once it is predicted to gain under 4 meV more in the first or 8 meV in the second, and that gain is counted. One that runs out of steps may have up to 50 meV left. The size correction (after Kumagai and Oba) uses a static permittivity of 31 to 42 by axis.", "Aligned by the mean electrostatic potential, HSE06's valence-band top lies 0.37 eV below r²SCAN's, and its conduction-band bottom 0.46 eV above r²SCAN's, whose gap is 0.48 eV with the supercell's settings. HSE06 may make the gap of a non-magnetic compound of Fe far too wide, as it does that of pyrite, FeS₂, by over 1 eV, and the limits then too deep. The chemical potentials are bounded by the crystal's competing phases, calculated in our DFT code with r²SCAN at 0 K. Any lower form of its own formula is ignored.", "p-type limit: −0.04 eV, counted from the valence-band top into the gap, and so inside the band. Only with the Fermi level there would interstitial Fe (4+, spin 1) cost nothing. By HSE06's edges that is too near the edge to tell whether p-type doping is hindered. This is in the growth that favours p-type doping most, with chemical potentials, counted from the elements at 0 K, of −0.40 eV for Fe and 0.00 eV for As, in equilibrium with elemental As.", "In that growth, with the Fermi level at the valence-band top, the formation energies, in the order in which the donors would pin it, are 0.15 eV for interstitial Fe (4+, spin 1), 0.63 eV for interstitial Fe (3+, spin 1/2), 1.28 eV for Fe on As (5+, spin 2), 0.79 eV for the Fe vacancy (3+, spin 1/2), 1.19 eV for Fe on As (4+, spin 5/2), 1.72 eV for the Fe vacancy (4+), 1.86 eV for interstitial As (4+, spin 1/2), 1.66 eV for Fe on As (3+, spin 2), 1.18 eV for the Fe vacancy (2+), 1.19 eV for interstitial Fe (2+, spin 1), 1.49 eV for the As vacancy (2+, spin 1/2), 2.25 eV for interstitial As (3+, spin 1), 1.82 eV for Fe on As (2+, spin 3/2), 4.04 eV for the As vacancy (3+), 1.50 eV for the Fe vacancy (+, spin 1/2), 1.71 eV for interstitial Fe (+, spin 3/2), 3.81 eV for interstitial As (2+, spin 1/2), 2.11 eV for the As vacancy (+, spin 1), 2.81 eV for Fe on As (+, spin 1) and 5.66 eV for interstitial As (+). Where a defect costs more at a greater charge, by these energies it never takes that charge with the Fermi level in the gap. Interstitial Fe (4+, spin 1) has 5 As at 2.22 to 2.32 Å and 1 Fe at 2.43 Å.", "n-type limit: −0.63 eV, counted from the conduction-band bottom into the gap, and so inside the band. Only with the Fermi level there would the As₂ vacancy (5−, spin 1/2) cost nothing. This is in the same growth.", "In that growth, with the Fermi level at the conduction-band bottom, the formation energies, in the order in which the acceptors would pin it, are 3.14 eV for the As₂ vacancy (5−, spin 1/2), 3.28 eV for the As₂ vacancy (4−, spin 1), 2.07 eV for Fe on As (2−, spin 3/2), 3.22 eV for the As vacancy (3−), 3.33 eV for the As₂ vacancy (3−, spin 3/2), 1.32 eV for the Fe vacancy (−, spin 1/2), 3.75 eV for the As₂ vacancy (2−, spin 1), 2.37 eV for Fe on As (−, spin 2), 2.61 eV for the As vacancy (−) and 4.23 eV for the As₂ vacancy (−, spin 1/2). Where a defect costs more at a greater charge, by these energies it never takes that charge with the Fermi level in the gap. Around the As₂ vacancy (5−, spin 1/2), its 6 nearest Fe (at first 2.99 Å away) move about 0.1 Å outwards, and its 8 nearest As (at first 3.10 to 3.13 Å away) move about 0.1 Å inwards, counted from where the group's middle was.", "The As vacancy (4+), the As₂ vacancy (2+) and the As₂ vacancy (+) are left out, since each doesn't hold that charge here, and takes electrons from the valence band or from distant atoms. As on Fe (+), As on Fe (3+), the Fe vacancy (2−), the As vacancy (2−), interstitial Fe (2−), interstitial Fe (4−), interstitial Fe (−), interstitial Fe (3−), interstitial As (−), Fe on As (3−) and As on Fe (−) are left out, since each doesn't hold that charge here, and gives electrons to the conduction band or to distant atoms. Whether a defect holds a charge was tested only in PBEsol or r²SCAN, so a state that is left out might be held with the Fermi level between r²SCAN's band edge and HSE06's. Both limits lie beyond r²SCAN's own band edges, so such a state could pin the Fermi level sooner. A hole or an electron in a wide orbital that is made of a band's own states is taken to move with that band's edge from r²SCAN to HSE06. The formation energies above include that change, which is 0.74 eV for the Fe vacancy (4+), 1.48 eV for the As vacancy (3+), 0.91 eV for interstitial As (+) and 0.91 eV for the As vacancy (3−).", "The remaining notes are on the crystal's structure and ground state.", "At its size, the gap in r²SCAN is typically 20 to 40% too narrow, by our tests, and can be under half the real one."]}, "run_times": {"this_property": ["Our DFT code, r²SCAN single point (6 atoms, 108 k-points): 5 s on 4 vCPUs (AMD EPYC).", "Our DFT code, HSE06 single point with band energies (6 atoms, 250 k-points, bands at 5 k-points): 1.9 min on 16 vCPUs (AMD EPYC).", "Our DFT code, r²SCAN single point with band energies (6 atoms, 250 k-points, bands at 4 k-points): 8 s on 4 vCPUs (AMD EPYC).", "Our DFT code, r²SCAN DFPT Γ-point phonons, permittivity and Born charges with their ground state (6 atoms, 440 k-points, further k-points of its own for the field's response): 33 s on 16 vCPUs (AMD EPYC).", "pydefect, finite-size charge corrections, 189 runs: 1 to 4 s each on 4 vCPUs, summing to 7.0 min.", "Its runs, timed or not, include those on the perfect crystal, and any on an element, but not those behind its hull of competing phases."]}}